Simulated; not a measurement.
{"material": "PdAs₂ on Ge(111)", "family": "metallic compounds on silicon and germanium", "design": {"semiconductor": "Ge", "face": "(111)", "contact": "PdAs2"}, "name": "PdAs₂ on Ge(111)", "semiconductor": "Ge", "semiconductor_face": "(111)", "contact": "PdAs2", "contact_structure": "relaxed from COD 9012346", "contact_space_group": "Pa-3", "spin": "none, so any magnetic order is left out", "terminating_element": null, "segregated_element": null, "method": "Periodic cells of alternating semiconductor and contact, each with two interfaces and its own orientation of the contact, which takes the strain. The learned potential PET-MAD chose each cell's endings and arrangement. Our DFT code then relaxed all but the semiconductor's middle in r²SCAN (PAW, 480 eV). A barrier joins r²SCAN's Fermi level to the bulk's HSE06 band edges through the electrostatic potential in that middle, with spin–orbit coupling in the valence edge. It and the interface energy are means of the cell's two interfaces. The interface energy is against the bulk semiconductor and the strained contact, whose strain energy is the learned potential's, at the chemical potentials given, which are in the middle of any range that is left free, and against the pure element for any added atoms. That with no reservoir has each cell at the potentials that favour it least, of those that the two crystals allow. A relaxation has settled once its forces are under 0.12 eV/Å and the next step promises under 0.03 eV, or once they are under 0.35 eV/Å and two steps have gained under 0.03 eV.", "check_against_measurements": {"summary": "This method failed its comparison with measurements on such contacts. Against published barriers of 12 compound contacts on Si and Ge, half of them sputtered nitrides and most with one reading, it was 0.30 eV off (root mean square). The difference between two contacts was 0.36 eV off, which is worse than the 0.26 eV of predicting none, and had the right sign in only 7 of 18 pairs that differ by 0.2 eV or more. Three of the nitrides, including the worst miss, had an amorphous layer at the interface, which the calculation lacks, but it fails without them too. SiGe and interface energies are unchecked. So these values are this method's, and aren't known to be a real contact's.", "properties": {}}, "known_limit": "In the comparison with measurements, six of the seven contacts on Ge whose electron barriers were calculated under 0.35 eV measure 0.49 to 0.60 eV. So a low calculated electron barrier on Ge, or a high one for holes, is probably not a real contact's.", "notes": ["arsenic's chemical potential is against its layers as r²SCAN relaxed them, which lie much further apart than in grey arsenic", "every interface is clean and at 0 K; the search lets the outer 3 to 4 Å of each crystal mix, which for a reactive metal can take up most or all of the contact, as that may be only 11 Å thick", "the search is short and can miss the lowest arrangement, and the barriers have no image lowering or band bending", "the k-mesh is shifted to leave out the zone's centre, so states at a band's very edge aren't sampled; a negative barrier means that the Fermi level lies in the band, and its size is rough", "VASP supplied the band edges' small steps from the k-mesh to the true extrema, and the spin–orbit shift"], "electron_barrier_eV": 0.57, "hole_barrier_eV": 0.08, "hse06_band_gap_eV": 0.65, "interface_energy_J_per_m2": 0.5, "interface_energy_with_no_reservoir_J_per_m2": 0.5, "values_are": "means over the cells", "cells_without_a_result": 0, "barrier_standard_error_eV": 0.1, "barrier_standard_error_is": "from the 0.14 eV by which such a contact's cells usually scatter", "chemical_potentials_against_the_elements_eV": {"Ge": 0.0, "Pd": -0.52, "As": -0.26}, "cells": [{"contact_face": "(111)", "contact_strains_percent": [-5.8, -5.8], "area_angstrom2": 55.8, "formula": "As32Ge64Pd16", "electron_barrier_eV": 0.6, "hole_barrier_eV": 0.05, "interface_energy_J_per_m2": 0.51, "k_mesh": [4, 4, 1], "largest_force_eV_per_angstrom": 0.036, "relaxation_settled": true, "thickest_mixed_layer_angstrom": 0.0, "contact_atoms": 48, "contact_atoms_over_3.6_angstrom_from_the_semiconductors": 40, "structure_from_the_learned_potential": {"lattice_angstrom": [[8.027, 0.0, 0.0], [-4.013, 6.951, 0.0], [1.982, 1.162, 42.031]], "species": ["As", "As", "As", "As", "Pd", "Pd", "Pd", "Pd", "As", "As", "As", "As", "Ge", "Ge", "Ge", "Ge", "Ge", "Ge", "Ge", "Ge", "Ge", "Ge", "Ge", "Ge", "Ge", "Ge", "Ge", "Ge", "Ge", "Ge", "Ge", "Ge", "Ge", "Ge", "Ge", "Ge", "Ge", "Ge", "Ge", "Ge", "Ge", "Ge", "Ge", "Ge", "Ge", "Ge", "Ge", "Ge", "Ge", "Ge", "Ge", "Ge", "Ge", "Ge", "Ge", "Ge", "Ge", "Ge", "Ge", "Ge", "Ge", "Ge", "Ge", "Ge", "Ge", "Ge", "Ge", "Ge", "Ge", "Ge", "Ge", "Ge", "Ge", "Ge", "Ge", "Ge", "As", "As", "As", "As", "Pd", "Pd", "Pd", "Pd", "As", "As", "As", "As", "As", "As", "As", "As", "Pd", "Pd", "Pd", "Pd", "As", "As", "As", "As", "As", "As", "As", "As", "Pd", "Pd", "Pd", "Pd", "As", "As", "As", "As"], "cartesian_positions_angstrom": [[2.936, 3.013, -16.942], [3.165, 6.399, -16.942], [-2.044, 4.504, -16.941], [0.015, 6.955, -16.175], [2.127, 1.25, -15.423], [-0.116, 4.687, -15.422], [6.054, 1.028, -15.421], [4.027, 4.641, -15.43], [0.013, 2.32, -14.548], [1.983, 5.619, -14.288], [-2.13, 5.918, -14.286], [4.197, 2.384, -14.286], [0.01, 2.318, -12.07], [4.043, 2.326, -11.868], [2.011, 5.772, -11.868], [-2.012, 5.807, -11.868], [-0.008, 0.04, -11.104], [1.989, 3.442, -11.102], [-1.954, 3.471, -11.102], [0.009, 6.953, -11.068], [4.01, 6.961, -8.634], [-1.987, 3.478, -8.632], [2.009, 3.463, -8.633], [0.006, 6.952, -8.608], [4.019, 4.634, -7.802], [2.005, 1.154, -7.784], [0.013, 4.631, -7.784], [6.025, 1.166, -7.784], [2.007, 1.158, -5.325], [0.0, 4.634, -5.325], [6.02, 1.158, -5.325], [4.013, 4.634, -5.325], [4.013, 2.317, -4.506], [2.007, 5.793, -4.506], [0.0, 2.317, -4.506], [-2.007, 5.793, -4.506], [4.013, 2.317, -2.048], [2.007, 5.793, -2.048], [0.0, 2.317, -2.048], [-2.007, 5.793, -2.048], [-2.007, 3.476, -1.229], [-4.013, 6.951, -1.229], [2.007, 3.476, -1.229], [0.0, 6.951, -1.229], [6.02, 3.476, 1.229], [4.013, 6.951, 1.229], [2.007, 3.476, 1.229], [0.0, 6.951, 1.229], [0.0, 4.634, 2.048], [2.007, 1.158, 2.048], [4.013, 4.634, 2.048], [6.02, 1.158, 2.048], [0.0, 4.634, 4.506], [2.007, 1.158, 4.506], [4.013, 4.634, 4.506], [6.02, 1.158, 4.506], [2.007, 5.793, 5.325], [4.013, 2.317, 5.325], [-2.007, 5.793, 5.325], [0.0, 2.317, 5.325], [-0.004, 2.31, 7.784], [1.994, 5.796, 7.784], [4.014, 2.322, 7.784], [-2.012, 5.793, 7.803], [2.001, 3.476, 8.611], [-2.003, 3.465, 8.634], [3.994, 6.949, 8.634], [4.012, 0.013, 8.635], [1.997, 3.476, 11.071], [6.027, 3.437, 11.103], [4.029, 0.035, 11.105], [7.974, 0.007, 11.103], [-0.006, 4.655, 11.868], [4.02, 4.621, 11.867], [1.975, 1.152, 11.868], [6.01, 1.16, 12.068], [0.027, 4.814, 14.292], [4.145, 4.521, 14.29], [1.83, 1.105, 14.291], [6.011, 1.165, 14.551], [-2.013, 5.798, 15.432], [2.128, 5.749, 15.424], [3.897, 2.236, 15.424], [-0.029, 2.456, 15.426], [1.998, 3.482, 16.181], [4.057, 5.929, 16.945], [-1.153, 4.038, 16.945], [3.093, 0.472, 16.946], [1.07, 6.358, 17.668], [4.955, 2.848, 17.667], [-0.028, 1.234, 17.668], [1.997, 3.481, 18.602], [-0.019, 4.641, 19.162], [6.012, 1.164, 19.158], [2.001, 1.154, 19.164], [4.01, 4.646, 19.164], [-2.017, 5.798, 19.808], [2.972, 6.376, 20.629], [4.017, 1.185, 20.629], [-0.999, 2.879, 20.631], [0.981, 1.769, 21.402], [1.02, 5.22, 21.403], [3.99, 3.454, 21.403], [-2.018, 5.8, 22.231], [0.001, 0.008, 22.87], [1.997, 3.482, 22.875], [-2.023, 3.49, 22.872], [-0.015, 6.947, 22.872], [6.009, 1.164, 23.435], [3.053, 1.798, 24.365], [0.008, 3.409, 24.365], [2.926, 5.241, 24.366]]}, "structure_relaxed_in_r2scan": {"lattice_angstrom": [[8.027, 0.0, 0.0], [-4.013, 6.951, 0.0], [1.984, 1.165, 41.993]], "species": ["As", "As", "As", "As", "Pd", "Pd", "Pd", "Pd", "As", "As", "As", "As", "Ge", "Ge", "Ge", "Ge", "Ge", "Ge", "Ge", "Ge", "Ge", "Ge", "Ge", "Ge", "Ge", "Ge", "Ge", "Ge", "Ge", "Ge", "Ge", "Ge", "Ge", "Ge", "Ge", "Ge", "Ge", "Ge", "Ge", "Ge", "Ge", "Ge", "Ge", "Ge", "Ge", "Ge", "Ge", "Ge", "Ge", "Ge", "Ge", "Ge", "Ge", "Ge", "Ge", "Ge", "Ge", "Ge", "Ge", "Ge", "Ge", "Ge", "Ge", "Ge", "Ge", "Ge", "Ge", "Ge", "Ge", "Ge", "Ge", "Ge", "Ge", "Ge", "Ge", "Ge", "As", "As", "As", "As", "Pd", "Pd", "Pd", "Pd", "As", "As", "As", "As", "As", "As", "As", "As", "Pd", "Pd", "Pd", "Pd", "As", "As", "As", "As", "As", "As", "As", "As", "Pd", "Pd", "Pd", "Pd", "As", "As", "As", "As"], "cartesian_positions_angstrom": [[2.946, 3.015, -16.932], [3.17, 6.364, -16.931], [-2.041, 4.504, -16.94], [0.004, 6.947, -16.165], [2.156, 1.258, -15.397], [-0.132, 4.69, -15.402], [6.058, 0.979, -15.405], [4.045, 4.63, -15.432], [0.024, 2.313, -14.518], [1.997, 5.59, -14.26], [-2.129, 5.916, -14.251], [4.238, 2.372, -14.265], [0.011, 2.313, -12.065], [4.037, 2.321, -11.856], [2.014, 5.782, -11.85], [-2.009, 5.801, -11.838], [0.0, 0.038, -11.085], [1.989, 3.447, -11.096], [-1.957, 3.462, -11.091], [0.009, 6.951, -11.058], [4.011, 6.963, -8.617], [-1.982, 3.477, -8.622], [2.011, 3.464, -8.624], [0.006, 6.952, -8.6], [4.022, 4.634, -7.806], [2.006, 1.156, -7.784], [0.015, 4.634, -7.784], [6.022, 1.166, -7.783], [2.007, 1.158, -5.325], [0.0, 4.634, -5.325], [6.02, 1.158, -5.325], [4.013, 4.634, -5.325], [4.013, 2.317, -4.506], [2.007, 5.793, -4.506], [0.0, 2.317, -4.506], [-2.007, 5.793, -4.506], [4.013, 2.317, -2.048], [2.007, 5.793, -2.048], [0.0, 2.317, -2.048], [-2.007, 5.793, -2.048], [-2.007, 3.476, -1.229], [-4.013, 6.951, -1.229], [2.007, 3.476, -1.229], [0.0, 6.951, -1.229], [6.02, 3.476, 1.229], [4.013, 6.951, 1.229], [2.007, 3.476, 1.229], [0.0, 6.951, 1.229], [0.0, 4.634, 2.048], [2.007, 1.158, 2.048], [4.013, 4.634, 2.048], [6.02, 1.158, 2.048], [0.0, 4.634, 4.506], [2.007, 1.158, 4.506], [4.013, 4.634, 4.506], [6.02, 1.158, 4.506], [2.007, 5.793, 5.325], [4.013, 2.317, 5.325], [-2.007, 5.793, 5.325], [0.0, 2.317, 5.325], [-0.002, 2.311, 7.784], [1.992, 5.795, 7.786], [4.013, 2.321, 7.786], [-2.016, 5.794, 7.808], [2.0, 3.477, 8.605], [-2.005, 3.466, 8.622], [3.988, 6.952, 8.626], [4.009, 0.013, 8.629], [1.997, 3.478, 11.064], [6.018, 3.441, 11.092], [4.029, 0.031, 11.102], [7.976, 0.016, 11.097], [-0.008, 4.648, 11.859], [4.014, 4.629, 11.848], [1.982, 1.158, 11.865], [6.008, 1.165, 12.072], [0.011, 4.842, 14.271], [4.136, 4.517, 14.262], [1.784, 1.111, 14.276], [5.997, 1.169, 14.529], [-2.038, 5.803, 15.445], [2.14, 5.743, 15.414], [3.865, 2.223, 15.41], [-0.037, 2.504, 15.417], [2.004, 3.486, 16.18], [4.048, 5.929, 16.955], [-1.162, 4.07, 16.945], [3.075, 0.467, 16.946], [1.057, 6.372, 17.658], [4.972, 2.846, 17.658], [-0.04, 1.23, 17.663], [1.989, 3.486, 18.587], [-0.015, 4.658, 19.157], [6.004, 1.166, 19.138], [1.982, 1.162, 19.156], [4.013, 4.633, 19.162], [-2.016, 5.803, 19.802], [2.966, 6.378, 20.604], [4.013, 1.195, 20.614], [-0.997, 2.88, 20.617], [0.976, 1.766, 21.394], [1.025, 5.22, 21.407], [3.992, 3.453, 21.396], [-2.019, 5.795, 22.209], [-0.008, -0.01, 22.853], [2.0, 3.481, 22.872], [-2.003, 3.486, 22.855], [-0.022, 6.966, 22.848], [6.015, 1.162, 23.421], [3.033, 1.801, 24.351], [0.019, 3.417, 24.346], [2.934, 5.226, 24.35]]}}, {"contact_face": "(111)", "contact_strains_percent": [-5.8, -5.8], "area_angstrom2": 55.8, "formula": "As32Ge64Pd16", "electron_barrier_eV": 0.55, "hole_barrier_eV": 0.11, "interface_energy_J_per_m2": 0.49, "k_mesh": [4, 4, 1], "largest_force_eV_per_angstrom": 0.036, "relaxation_settled": true, "thickest_mixed_layer_angstrom": 0.0, "contact_atoms": 48, "contact_atoms_over_3.6_angstrom_from_the_semiconductors": 40, "structure_from_the_learned_potential": {"lattice_angstrom": [[8.027, 0.0, 0.0], [-4.013, 6.951, 0.0], [1.996, 3.468, 42.087]], "species": ["As", "As", "As", "As", "Pd", "Pd", "Pd", "Pd", "As", "As", "As", "As", "Ge", "Ge", "Ge", "Ge", "Ge", "Ge", "Ge", "Ge", "Ge", "Ge", "Ge", "Ge", "Ge", "Ge", "Ge", "Ge", "Ge", "Ge", "Ge", "Ge", "Ge", "Ge", "Ge", "Ge", "Ge", "Ge", "Ge", "Ge", "Ge", "Ge", "Ge", "Ge", "Ge", "Ge", "Ge", "Ge", "Ge", "Ge", "Ge", "Ge", "Ge", "Ge", "Ge", "Ge", "Ge", "Ge", "Ge", "Ge", "Ge", "Ge", "Ge", "Ge", "Ge", "Ge", "Ge", "Ge", "Ge", "Ge", "Ge", "Ge", "Ge", "Ge", "Ge", "Ge", "As", "As", "As", "As", "Pd", "Pd", "Pd", "Pd", "As", "As", "As", "As", "As", "As", "As", "As", "Pd", "Pd", "Pd", "Pd", "As", "As", "As", "As", "As", "As", "As", "As", "Pd", "Pd", "Pd", "Pd", "As", "As", "As", "As"], "cartesian_positions_angstrom": [[-0.902, 5.112, -16.972], [6.895, 1.723, -16.973], [4.072, 3.613, -16.972], [2.018, 1.168, -16.198], [-0.012, 0.142, -15.454], [-0.094, 6.87, -15.453], [2.144, 3.436, -15.452], [-1.996, 3.484, -15.466], [2.017, 5.801, -14.564], [0.04, 2.51, -14.309], [4.173, 2.203, -14.309], [-2.173, 5.734, -14.308], [2.015, 5.795, -12.073], [0.022, 2.34, -11.878], [-2.025, 5.792, -11.877], [4.038, 2.296, -11.877], [2.037, 3.513, -11.107], [3.98, 6.952, -11.106], [0.028, 6.916, -11.105], [-1.997, 3.476, -11.048], [2.021, 3.485, -8.636], [0.01, 6.939, -8.635], [4.007, 6.954, -8.635], [-2.001, 3.476, -8.595], [2.012, 1.158, -7.804], [0.014, 4.631, -7.784], [6.019, 1.154, -7.784], [4.018, 4.642, -7.784], [2.007, 1.158, -5.325], [0.0, 4.634, -5.325], [6.02, 1.158, -5.325], [4.013, 4.634, -5.325], [4.013, 2.317, -4.506], [2.007, 5.793, -4.506], [0.0, 2.317, -4.506], [-2.007, 5.793, -4.506], [4.013, 2.317, -2.048], [2.007, 5.793, -2.048], [0.0, 2.317, -2.048], [-2.007, 5.793, -2.048], [-2.007, 3.476, -1.229], [-4.013, 6.951, -1.229], [2.007, 3.476, -1.229], [0.0, 6.951, -1.229], [6.02, 3.476, 1.229], [4.013, 6.951, 1.229], [2.007, 3.476, 1.229], [0.0, 6.951, 1.229], [0.0, 4.634, 2.048], [2.007, 1.158, 2.048], [4.013, 4.634, 2.048], [6.02, 1.158, 2.048], [0.0, 4.634, 4.506], [2.007, 1.158, 4.506], [4.013, 4.634, 4.506], [6.02, 1.158, 4.506], [2.007, 5.793, 5.325], [4.013, 2.317, 5.325], [-2.007, 5.793, 5.325], [0.0, 2.317, 5.325], [4.015, 2.322, 7.784], [2.002, 5.785, 7.784], [-2.019, 5.796, 7.784], [-0.005, 2.317, 7.805], [-0.006, 6.951, 8.598], [2.014, 3.474, 8.638], [3.999, 6.941, 8.638], [6.01, 3.488, 8.638], [-0.009, 6.953, 11.05], [3.983, 6.916, 11.108], [5.99, 3.514, 11.107], [2.038, 3.478, 11.108], [5.996, 1.183, 11.875], [1.984, 1.137, 11.875], [0.016, 4.637, 11.876], [4.003, 4.636, 12.074], [1.976, 0.972, 14.31], [5.876, 1.279, 14.309], [0.176, 4.7, 14.309], [4.011, 4.635, 14.568], [0.002, 6.951, 15.465], [2.03, 3.337, 15.455], [7.899, 0.049, 15.458], [-1.9, 3.563, 15.456], [-0.0, 2.318, 16.206], [3.153, 1.76, 16.972], [1.956, 6.816, 16.973], [-1.09, 5.324, 16.974], [5.07, 2.95, 17.694], [2.027, 4.56, 17.696], [-3.081, 6.39, 17.695], [-0.001, 2.318, 18.626], [6.015, 1.148, 19.189], [2.018, 1.158, 19.189], [4.015, 4.633, 19.186], [-0.005, 4.644, 19.192], [-0.0, 6.953, 19.835], [3.039, 6.371, 20.656], [-2.019, 4.607, 20.658], [2.997, 2.92, 20.658], [0.976, 0.579, 21.428], [6.032, 2.337, 21.43], [1.018, 4.031, 21.43], [-0.001, 6.953, 22.259], [-2.002, 5.8, 22.898], [1.996, 5.792, 22.898], [0.001, 2.316, 22.902], [4.019, 2.31, 22.901], [4.012, 4.636, 23.467], [-1.053, 4.001, 24.392], [1.987, 2.388, 24.394], [7.096, 0.56, 24.391]]}, "structure_relaxed_in_r2scan": {"lattice_angstrom": [[8.027, 0.0, 0.0], [-4.013, 6.951, 0.0], [1.973, 3.481, 42.033]], "species": ["As", "As", "As", "As", "Pd", "Pd", "Pd", "Pd", "As", "As", "As", "As", "Ge", "Ge", "Ge", "Ge", "Ge", "Ge", "Ge", "Ge", "Ge", "Ge", "Ge", "Ge", "Ge", "Ge", "Ge", "Ge", "Ge", "Ge", "Ge", "Ge", "Ge", "Ge", "Ge", "Ge", "Ge", "Ge", "Ge", "Ge", "Ge", "Ge", "Ge", "Ge", "Ge", "Ge", "Ge", "Ge", "Ge", "Ge", "Ge", "Ge", "Ge", "Ge", "Ge", "Ge", "Ge", "Ge", "Ge", "Ge", "Ge", "Ge", "Ge", "Ge", "Ge", "Ge", "Ge", "Ge", "Ge", "Ge", "Ge", "Ge", "Ge", "Ge", "Ge", "Ge", "As", "As", "As", "As", "Pd", "Pd", "Pd", "Pd", "As", "As", "As", "As", "As", "As", "As", "As", "Pd", "Pd", "Pd", "Pd", "As", "As", "As", "As", "As", "As", "As", "As", "Pd", "Pd", "Pd", "Pd", "As", "As", "As", "As"], "cartesian_positions_angstrom": [[-0.901, 5.09, -16.949], [6.905, 1.743, -16.948], [4.09, 3.596, -16.959], [2.043, 1.158, -16.177], [0.0, 0.173, -15.426], [-0.106, 6.841, -15.42], [2.182, 3.418, -15.425], [-1.996, 3.476, -15.453], [2.025, 5.791, -14.526], [0.052, 2.518, -14.275], [4.183, 2.184, -14.264], [-2.19, 5.728, -14.275], [2.021, 5.794, -12.065], [0.023, 2.325, -11.855], [-2.014, 5.794, -11.855], [4.029, 2.294, -11.846], [2.034, 3.512, -11.096], [3.986, 6.944, -11.09], [0.038, 6.914, -11.091], [-1.996, 3.471, -11.044], [2.023, 3.484, -8.626], [0.016, 6.935, -8.623], [4.01, 6.952, -8.621], [-1.999, 3.473, -8.589], [2.015, 1.157, -7.808], [0.013, 4.628, -7.784], [6.021, 1.153, -7.783], [4.02, 4.641, -7.784], [2.007, 1.158, -5.325], [0.0, 4.634, -5.325], [6.02, 1.158, -5.325], [4.013, 4.634, -5.325], [4.013, 2.317, -4.506], [2.007, 5.793, -4.506], [0.0, 2.317, -4.506], [-2.007, 5.793, -4.506], [4.013, 2.317, -2.048], [2.007, 5.793, -2.048], [0.0, 2.317, -2.048], [-2.007, 5.793, -2.048], [-2.007, 3.476, -1.229], [-4.013, 6.951, -1.229], [2.007, 3.476, -1.229], [0.0, 6.951, -1.229], [6.02, 3.476, 1.229], [4.013, 6.951, 1.229], [2.007, 3.476, 1.229], [0.0, 6.951, 1.229], [0.0, 4.634, 2.048], [2.007, 1.158, 2.048], [4.013, 4.634, 2.048], [6.02, 1.158, 2.048], [0.0, 4.634, 4.506], [2.007, 1.158, 4.506], [4.013, 4.634, 4.506], [6.02, 1.158, 4.506], [2.007, 5.793, 5.325], [4.013, 2.317, 5.325], [-2.007, 5.793, 5.325], [0.0, 2.317, 5.325], [4.015, 2.322, 7.786], [2.003, 5.786, 7.787], [-2.017, 5.799, 7.787], [-0.007, 2.318, 7.81], [-0.005, 6.954, 8.595], [2.013, 3.475, 8.628], [4.0, 6.942, 8.633], [6.007, 3.492, 8.63], [-0.005, 6.956, 11.053], [3.992, 6.915, 11.105], [5.988, 3.513, 11.1], [2.039, 3.483, 11.099], [6.011, 1.182, 11.858], [1.99, 1.15, 11.866], [0.014, 4.633, 11.866], [4.006, 4.633, 12.076], [1.972, 0.958, 14.289], [5.868, 1.292, 14.278], [0.199, 4.699, 14.289], [4.012, 4.637, 14.541], [0.008, 6.952, 15.47], [2.025, 3.302, 15.443], [7.87, 0.059, 15.444], [-1.882, 3.585, 15.438], [-0.018, 2.318, 16.198], [3.148, 1.734, 16.966], [1.949, 6.83, 16.977], [-1.084, 5.336, 16.969], [5.043, 2.956, 17.677], [2.03, 4.576, 17.684], [-3.081, 6.38, 17.68], [-0.001, 2.318, 18.608], [6.004, 1.169, 19.185], [2.003, 1.145, 19.177], [4.013, 4.637, 19.159], [0.009, 4.641, 19.178], [-0.007, 6.95, 19.825], [3.037, 6.374, 20.628], [-2.024, 4.606, 20.637], [2.989, 2.92, 20.638], [0.968, 0.581, 21.43], [6.027, 2.347, 21.42], [1.015, 4.035, 21.418], [-0.003, 6.955, 22.234], [-2.002, 5.784, 22.871], [2.001, 5.81, 22.879], [-0.009, 2.318, 22.897], [3.993, 2.314, 22.878], [4.004, 4.637, 23.448], [-1.041, 3.998, 24.378], [1.972, 2.38, 24.372], [7.082, 0.576, 24.375]]}}], "run_times": ["structure search with the learned potential PET-MAD, 2 runs (112 atoms): 323 to 555 s each on 16 vCPUs (AMD EPYC, Intel Xeon).", "r²SCAN relaxation in our DFT code, 2 runs (112 atoms): 337 to 385 s each on 16 vCPUs (Intel Xeon).", "r²SCAN single point in our DFT code (112 atoms): 503 s on 16 vCPUs (AMD EPYC).", "r²SCAN single point in our DFT code (112 atoms): 201 s on 16 vCPUs (AMD EPYC)."]}